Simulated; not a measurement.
{"material": "amorphous Al₂Mg₂O₅ on 4H-SiC", "family": "amorphous insulators on GaN and silicon carbide", "design": {"channel": "4H-SiC", "host": "Al", "guest": "Mg", "share": 0.5, "nitrogen": 0}, "what": "one cell of amorphous Al₂Mg₂O₅", "formula": "Al28Mg28O70", "method": "Quenched from the melt with the learned potential PET-MAD, which also gave the vibrations, and relaxed with its cell in r²SCAN (our DFT code). The gap with vibrations is from one snapshot, so its difference from the gap at rest is noisy. A gap is at Γ. It passes over one filled level for every 20 anions, and up to as many empty ones that are spread over fewer than ten atoms. The optical permittivity is from r²SCAN in VASP.", "check_against_measurements": {"summary": "Barriers for holes were compared with 18 photoemission values from three groups, mostly of simple oxides on GaN. A change of insulator within one group's values was 0.63 eV off, against 1.03 eV for predicting no change, but among the metal oxides alone it was hardly better than predicting no change. Barriers for electrons failed the same check (1.6 eV off, no better than no change), and oxynitrides, the interface's own dipole and the other properties are unchecked.", "properties": {"barrier for holes": {"bar": "missed, with an error in a change of 0.63 eV, where 0.5 was allowed and predicting no change gives 1.03", "least_change_taken_as_resolved": "0.65 eV"}}, "failed": {"barrier for electrons": "an error in a change of 1.63 eV, against a bar of 0.50 and 1.60 for predicting no change"}}, "known_limit": "Against 12 measured cases on GaN and SiC, ten of this method's conduction edges were within about 0.8 eV, as often high as low. MgO's was about 3 eV too low, and that of an oxide of Al and Ti 1.5 eV too high. So a change in the barrier for electrons between insulators was no better than predicting none.", "caveats": ["By our own rule, a cell is partly crystallised if its cations' strongest Bragg peak is over half a perfect crystal's. Glassy ones have 0.15 to 0.4 of it, and some lie between.", "The hybrid's gaps of these glasses can miss those of real films by about 2 eV either way. Silica's is 9.9 eV against a measured 8.9 (Afanas'ev and Stesmans, 2000), and MgO's barriers on GaN are 2.3 eV for holes and 0.1 for electrons, against a measured 1.2 and 2.8 (Supardan and colleagues, 2019)."], "quench_ps": 13.8, "partly_crystallised": false, "density_g_cm3": 2.924, "optical_permittivity_zz": 2.74, "gap_ev": {"r2scan": 4.017, "hse06": 5.06, "dielectric_dependent_pbe0": 6.926, "dielectric_dependent_pbe0_with_vibrations": 6.629}, "cations": {"Al": {"anions_around": 4.214, "median_bond_angstrom": 1.78}, "Mg": {"anions_around": 4.571, "median_bond_angstrom": 2.019}}, "largest_force_left_ev_angstrom": 0.015, "structure_from_learned_potential": {"lattice_angstrom": [[11.295, 0.0, 0.0], [0.0, 11.295, 0.0], [0.0, 0.0, 11.295]], "sites_fractional": [["Al", 0.7623, 0.8271, 0.4396], ["O", 0.155, 0.4577, 0.0427], ["O", 0.4119, 0.4758, 0.7758], ["O", 0.7489, 0.95, 0.0876], ["O", 0.8908, 0.2372, 0.4676], ["Al", 0.6638, 0.8335, 0.1538], ["Mg", 0.0871, 0.0441, 0.3337], ["Mg", 0.4714, 0.7175, 0.7152], ["O", 0.4264, 0.0688, 0.9156], ["Al", 0.0524, 0.8228, 0.4681], ["Mg", 0.5726, 0.5815, 0.175], ["O", 0.9635, 0.0805, 0.2241], ["O", 0.1547, 0.4982, 0.77], ["Al", 0.7032, 0.6154, 0.6036], ["O", 0.9405, 0.0981, 0.9019], ["Al", 0.2505, 0.1155, 0.1173], ["Al", 0.8576, 0.8055, 0.7013], ["O", 0.0794, 0.2765, 0.7081], ["Al", 0.5066, 0.9444, 0.3526], ["Al", 0.6264, 0.1572, 0.4334], ["Al", 0.2884, 0.574, 0.7906], ["Al", 0.8622, 0.5646, 0.0965], ["O", 0.9101, 0.897, 0.4171], ["Mg", 0.2257, 0.3159, 0.259], ["Mg", 0.8908, 0.9231, 0.2122], ["O", 0.5357, 0.2557, 0.7418], ["O", 0.6083, 0.7176, 0.0691], ["Al", 0.448, 0.3692, 0.6739], ["Mg", 0.7954, 0.9956, 0.912], ["O", 0.7593, 0.7841, 0.2727], ["Al", 0.4536, 0.9811, 0.0527], ["O", 0.5861, 0.3394, 0.2083], ["Mg", 0.6912, 0.1004, 0.1626], ["O", 0.992, 0.8389, 0.0946], ["O", 0.7736, 0.8846, 0.5975], ["O", 0.5291, 0.9015, 0.2027], ["O", 0.7, 0.4598, 0.9007], ["Mg", 0.3597, 0.9418, 0.8157], ["Al", 0.4536, 0.2129, 0.8765], ["O", 0.9577, 0.444, 0.5627], ["Mg", 0.9604, 0.1616, 0.0646], ["O", 0.3543, 0.9274, 0.39], ["O", 0.4874, 0.098, 0.3947], ["Mg", 0.2188, 0.3128, 0.9866], ["Al", 0.2258, 0.2304, 0.7294], ["O", 0.3262, 0.2616, 0.1184], ["O", 0.5231, 0.3086, 0.9779], ["O", 0.6712, 0.1045, 0.5736], ["O", 0.9869, 0.7531, 0.6268], ["O", 0.2017, 0.5042, 0.2552], ["O", 0.0446, 0.3306, 0.267], ["O", 0.3396, 0.2708, 0.3772], ["Al", 0.3219, 0.1095, 0.3932], ["Mg", 0.7263, 0.3677, 0.0625], ["O", 0.3063, 0.9747, 0.1097], ["O", 0.4511, 0.5515, 0.0655], ["O", 0.5433, 0.6509, 0.8542], ["O", 0.1628, 0.8794, 0.5727], ["Mg", 0.2794, 0.5695, 0.1006], ["O", 0.8029, 0.2257, 0.1176], ["Mg", 0.7991, 0.6063, 0.3146], ["O", 0.9635, 0.595, 0.2146], ["Mg", 0.1354, 0.7745, 0.7367], ["Al", 0.0526, 0.4585, 0.1718], ["Mg", 0.871, 0.216, 0.2874], ["O", 0.1386, 0.1575, 0.0188], ["Mg", 0.0358, 0.3399, 0.4445], ["Mg", 0.9404, 0.1722, 0.7451], ["O", 0.673, 0.0397, 0.799], ["Al", 0.4732, 0.5819, 0.4664], ["O", 0.4402, 0.4437, 0.5339], ["O", 0.6121, 0.8816, 0.4443], ["O", 0.7296, 0.462, 0.6293], ["O", 0.7947, 0.442, 0.3751], ["O", 0.3255, 0.281, 0.6242], ["O", 0.7645, 0.6806, 0.7292], ["O", 0.4483, 0.8843, 0.6693], ["Mg", 0.0699, 0.7385, 0.2168], ["O", 0.2231, 0.1202, 0.2665], ["Al", 0.1309, 0.03, 0.6062], ["Al", 0.3142, 0.3602, 0.4936], ["Al", 0.9528, 0.7767, 0.9588], ["Mg", 0.3273, 0.8188, 0.5415], ["O", 0.295, 0.6927, 0.6888], ["O", 0.1942, 0.8926, 0.8562], ["O", 0.5557, 0.6512, 0.5778], ["Al", 0.8001, 0.3638, 0.5137], ["Mg", 0.0417, 0.5242, 0.9175], ["O", 0.3089, 0.2704, 0.8526], ["Al", 0.644, 0.4073, 0.3349], ["O", 0.7903, 0.2639, 0.73], ["O", 0.1848, 0.1056, 0.4815], ["Al", 0.0387, 0.4249, 0.6982], ["O", 0.0709, 0.6968, 0.8986], ["O", 0.936, 0.4378, 0.0542], ["O", 0.207, 0.0787, 0.7338], ["Al", 0.2037, 0.5751, 0.3965], ["Mg", 0.9537, 0.6122, 0.5337], ["O", 0.5664, 0.546, 0.3461], ["Al", 0.6677, 0.1675, 0.7174], ["O", 0.1159, 0.873, 0.3271], ["O", 0.0786, 0.6674, 0.4248], ["Mg", 0.8477, 0.0509, 0.5159], ["O", 0.6441, 0.3091, 0.4588], ["O", 0.3109, 0.6459, 0.9286], ["Mg", 0.2162, 0.784, 0.9845], ["O", 0.8841, 0.8601, 0.845], ["Mg", 0.6108, 0.9424, 0.6282], ["Mg", 0.1076, 0.0363, 0.8869], ["Mg", 0.2736, 0.8672, 0.2457], ["O", 0.7309, 0.102, 0.3335], ["Al", 0.4852, 0.2606, 0.122], ["O", 0.1843, 0.4397, 0.4796], ["O", 0.3375, 0.652, 0.4324], ["Al", 0.4664, 0.6975, 0.9815], ["Al", 0.7828, 0.4158, 0.7758], ["O", 0.4338, 0.8489, 0.965], ["O", 0.9282, 0.458, 0.8004], ["O", 0.5243, 0.111, 0.1215], ["Mg", 0.7082, 0.6479, 0.8934], ["O", 0.9796, 0.0493, 0.6291], ["O", 0.732, 0.5223, 0.1649], ["O", 0.7919, 0.6689, 0.4809], ["O", 0.23, 0.7295, 0.1503], ["O", 0.8464, 0.6685, 0.9891], ["Mg", 0.5199, 0.4753, 0.9143]]}, "structure_after_r2scan": {"lattice_angstrom": [[11.168, 0.032, 0.017], [0.032, 11.599, -0.008], [0.017, -0.008, 11.204]], "sites_fractional": [["Al", 0.7614, 0.8218, 0.4405], ["O", 0.1528, 0.4583, 0.0366], ["O", 0.4079, 0.4721, 0.7826], ["O", 0.7543, 0.9483, 0.0899], ["O", 0.89, 0.2462, 0.4652], ["Al", 0.6668, 0.8341, 0.1539], ["Mg", 0.098, 0.0443, 0.3337], ["Mg", 0.4741, 0.7205, 0.7158], ["O", 0.4237, 0.0673, 0.9182], ["Al", 0.0518, 0.824, 0.4674], ["Mg", 0.5713, 0.5884, 0.1786], ["O", 0.9684, 0.0783, 0.2272], ["O", 0.1527, 0.5029, 0.765], ["Al", 0.704, 0.611, 0.6041], ["O", 0.944, 0.0936, 0.8994], ["Al", 0.2561, 0.1216, 0.1187], ["Al", 0.8564, 0.8007, 0.7026], ["O", 0.0772, 0.2792, 0.7103], ["Al", 0.5049, 0.9409, 0.3531], ["Al", 0.6227, 0.1563, 0.4331], ["Al", 0.2883, 0.5754, 0.7897], ["Al", 0.8597, 0.5672, 0.0973], ["O", 0.9069, 0.8919, 0.4157], ["Mg", 0.2275, 0.3245, 0.2555], ["Mg", 0.8986, 0.9233, 0.2157], ["O", 0.5316, 0.2505, 0.7391], ["O", 0.6068, 0.7205, 0.0724], ["Al", 0.4432, 0.3665, 0.6805], ["Mg", 0.7984, 0.9943, 0.9105], ["O", 0.7564, 0.7775, 0.2741], ["Al", 0.4541, 0.9809, 0.0575], ["O", 0.5901, 0.3375, 0.2062], ["Mg", 0.6929, 0.0972, 0.1618], ["O", 0.9931, 0.8352, 0.0953], ["O", 0.7727, 0.8809, 0.6012], ["O", 0.534, 0.9092, 0.1993], ["O", 0.6989, 0.4587, 0.9023], ["Mg", 0.364, 0.9379, 0.8203], ["Al", 0.4523, 0.2078, 0.8765], ["O", 0.9568, 0.4495, 0.5629], ["Mg", 0.9632, 0.1558, 0.0647], ["O", 0.3641, 0.8932, 0.3886], ["O", 0.4796, 0.0931, 0.3977], ["Mg", 0.2166, 0.3134, 0.9833], ["Al", 0.2231, 0.2276, 0.7258], ["O", 0.328, 0.2655, 0.116], ["O", 0.5211, 0.3062, 0.9734], ["O", 0.6699, 0.1031, 0.5732], ["O", 0.9885, 0.7546, 0.6257], ["O", 0.1997, 0.506, 0.2505], ["O", 0.045, 0.3343, 0.2621], ["O", 0.3449, 0.2872, 0.3763], ["Al", 0.3237, 0.1364, 0.3953], ["Mg", 0.7419, 0.3691, 0.0672], ["O", 0.3058, 0.9807, 0.118], ["O", 0.4515, 0.5548, 0.0669], ["O", 0.5431, 0.6505, 0.8544], ["O", 0.1631, 0.88, 0.5724], ["Mg", 0.2774, 0.5713, 0.0966], ["O", 0.8063, 0.221, 0.117], ["Mg", 0.7964, 0.6035, 0.3173], ["O", 0.9646, 0.5944, 0.2132], ["Mg", 0.1373, 0.7768, 0.7359], ["Al", 0.0507, 0.4596, 0.1681], ["Mg", 0.8718, 0.2099, 0.2885], ["O", 0.1411, 0.1588, 0.0199], ["Mg", 0.0281, 0.3512, 0.4376], ["Mg", 0.9414, 0.1702, 0.7414], ["O", 0.6741, 0.0444, 0.801], ["Al", 0.4715, 0.5789, 0.471], ["O", 0.4401, 0.4465, 0.5431], ["O", 0.618, 0.8894, 0.4435], ["O", 0.7254, 0.4602, 0.6308], ["O", 0.7881, 0.4446, 0.3781], ["O", 0.3209, 0.2838, 0.6205], ["O", 0.768, 0.6758, 0.7286], ["O", 0.4503, 0.8825, 0.6723], ["Mg", 0.0692, 0.737, 0.2196], ["O", 0.2268, 0.1345, 0.269], ["Al", 0.1337, 0.0275, 0.6045], ["Al", 0.3129, 0.3714, 0.4957], ["Al", 0.9514, 0.7756, 0.959], ["Mg", 0.3291, 0.8135, 0.5405], ["O", 0.2972, 0.6927, 0.6886], ["O", 0.1947, 0.8927, 0.8565], ["O", 0.5565, 0.6522, 0.5771], ["Al", 0.794, 0.3635, 0.5135], ["Mg", 0.0387, 0.5291, 0.9127], ["O", 0.3077, 0.266, 0.8492], ["Al", 0.6388, 0.4058, 0.3357], ["O", 0.7888, 0.2637, 0.7296], ["O", 0.1965, 0.1017, 0.4837], ["Al", 0.0381, 0.4244, 0.6976], ["O", 0.0707, 0.6981, 0.8962], ["O", 0.9287, 0.4395, 0.0555], ["O", 0.203, 0.0803, 0.7341], ["Al", 0.2015, 0.576, 0.3922], ["Mg", 0.9579, 0.6144, 0.536], ["O", 0.5611, 0.5408, 0.3476], ["Al", 0.6671, 0.1675, 0.717], ["O", 0.1148, 0.8758, 0.3252], ["O", 0.0783, 0.6718, 0.4198], ["Mg", 0.8418, 0.0401, 0.5139], ["O", 0.6396, 0.3053, 0.4575], ["O", 0.3102, 0.6483, 0.9278], ["Mg", 0.2131, 0.7818, 0.983], ["O", 0.881, 0.8572, 0.8459], ["Mg", 0.6101, 0.944, 0.6278], ["Mg", 0.114, 0.037, 0.8885], ["Mg", 0.2761, 0.8617, 0.2451], ["O", 0.7304, 0.1027, 0.3342], ["Al", 0.4894, 0.2609, 0.1192], ["O", 0.1799, 0.4446, 0.4758], ["O", 0.3354, 0.6435, 0.4336], ["Al", 0.4662, 0.6994, 0.9823], ["Al", 0.7805, 0.4117, 0.7765], ["O", 0.4324, 0.8493, 0.9695], ["O", 0.9264, 0.4543, 0.8017], ["O", 0.5241, 0.1138, 0.1211], ["Mg", 0.7092, 0.6411, 0.8915], ["O", 0.9801, 0.0525, 0.6193], ["O", 0.7295, 0.5251, 0.1661], ["O", 0.7929, 0.6676, 0.4827], ["O", 0.2304, 0.7284, 0.1499], ["O", 0.8478, 0.6664, 0.9874], ["Mg", 0.5184, 0.4738, 0.9201]]}, "run_times": ["r²SCAN and HSE06 on the channel's crystal in our DFT code (8 atoms): 8 s on 16 vCPUs (Intel Xeon).", "melt, quench and vibrations of the glass with PET-MAD, 6 runs (126 atoms): 1,269 to 2,663 s each on 4 vCPUs (AMD EPYC, Intel Xeon).", "r²SCAN relaxation of the glass in our DFT code, 6 runs (126 atoms): 90 to 244 s each on 16 vCPUs (AMD EPYC, Intel Xeon).", "levels of the glass in our DFT code, once with HSE06 and twice with dielectric-dependent PBE0, 6 runs (126 atoms): 185 to 324 s each on 16 vCPUs (AMD EPYC).", "melt and quench of the insulator on the channel with PET-MAD, 10 runs (297 atoms): 968 to 2,097 s each on 16 vCPUs (AMD EPYC, Intel Xeon).", "r²SCAN relaxation of the stack in our DFT code, 10 runs (393 atoms): 152 to 564 s each on 16 vCPUs (AMD EPYC, Intel Xeon)."]}